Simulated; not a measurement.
{"step": "RuCl2(CO)3* + SiI3* → RuCl(CO)3* + SiClI3*", "face": "CsCl-type RuSi(110)", "about": "Part of a network of reactions for the thermal atomic layer deposition of RuSi on itself. The slab was cut from the crystal at rev-vdW-DF2's lattice (a = 2.931 Å), and is 6.3 Å thick, with its lowest 50% of atoms held and Ru and Si outermost. In rev-vdW-DF2 it had the lowest surface energy of 8 endings of 5 low-index faces that aren't polar, each in its smallest cell, at chemical potentials midway between those of the film's equilibria with its two neighbouring solids. In rev-vdW-DF2's tests of this slab with Cl, CO and an adatom, a finer k-mesh than the energies' moved an energy of adsorption by up to 0.03 eV (1.5%), a wider cell (where the site was the same) by 0.02 eV (1.1%), and more held layers by 0.04 eV (2.2%), where the percentages are of those energies' mean size. The film is taken to be this form of the crystal, though it may grow in another, or be amorphous.", "method": "Plane-wave PAW DFT in our DFT code. rev-vdW-DF2 made the structures and vibrations, from starts that learned potentials proposed, and r²SCAN+rVV10, optB88-vdW and RPBE are single points on those structures. optB88-vdW is close kin to rev-vdW-DF2, so their agreement shows little, and RPBE has no dispersion, so it binds large fragments too weakly. A star marks what is adsorbed. Each fragment is alone in its cell on a clean face, where a film that grows is crowded and rough. Energies are electronic, with no zero-point energy unless they say so. The slab is Ru56Si56, with its lowest 56 atoms held, in a cell of 1.70 nm² by 25 Å, with a dipole correction. Its k-mesh is 2×2 shifted for structures and 3×3 for energies, which are extrapolated from a Gaussian smearing of 0.2 eV. Each energy had a search for lower electronic states. rev-vdW-DF2's also tested for a magnet, and the other methods have spin only where it found one. Wavenumbers are with the slab held still, so by the reduced mass the stretch of a bond to one of its atoms is too low, by up to about half where that atom is much the lighter. Reactants and products are each at their lowest found, and apart, from runs that aren't among those timed here. For a metal complex that any cycle doses, a whole silane, H2, O2, O3 and N2O, that is only among the forms in which it lands from the gas. Atoms count as bonded within 1.22 times the sum of their covalent radii plus 0.1 Å, and hollows of different stacking aren't told apart.", "search": "The learned potential PET-MAD began 18 scans and 40 guesses with the bonds half made, and refined the lowest, which it also tried at 24 other places. Another learned potential climbed from 32 copies of the lowest tops. DFT tried 3 of the lowest paths, and a lower one may exist. Moves between sites and conformers are taken to be faster than the step. One calculator jumped between all these structures, which is the likely cause of any warning on its trajectory's energy.", "known_errors": ["Against 15 barriers of small molecules on Ru, Rh, Ir and NiAl, derived from measurements (three are those of functionals that match molecular beams, one of them RPBE), the mean absolute error was 0.41 eV (46% of the mean size) in rev-vdW-DF2, 0.50 (55%) in r²SCAN+rVV10, 0.35 (39%) in optB88-vdW and 0.16 (18%) in RPBE. On average rev-vdW-DF2 put the 7 from the gas 0.56 eV (77%) too low, the 5 splittings on the surface 0.29 eV (31%) too low and the 3 recombinations 0.28 eV (22%) too high. In rev-vdW-DF2, 29 differences between them of over 0.2 eV (0.87 on average) were 58% off, and 86% had the right sign. So rev-vdW-DF2 missed our pass mark (0.2 eV and 25%, with differences under 50% off and 85% right in sign). RPBE met it. Trends between faces are barely tested. No measured case had a halogen, a precursor or a large ligand, or was on Mo or a silicide.", "In all 26 whole reactions that were checked against tabulated enthalpies (of metal halides, carbonyls and RuO₄), all four methods put the way from the gaseous precursor to the film too far uphill, by a mean 1.6 to 1.9 eV a molecule (47% to 57% of the mean size). Their spread doesn't show this error, and how it's shared among the steps is unknown.", "A random 162 steps were searched again on PET-MAD alone, about three times as hard and from another seed. In rev-vdW-DF2 its top was over 0.1 eV lower (about 14% of a typical barrier) in 24, and that much higher in 11. Only 10 of the lower ones were converged saddles that lead to the products, and those were at most 0.5 eV lower.", "As a test of the program alone, VASP made r²SCAN+rVV10 single points on the same structures for 1099 steps of smaller fragments without spin. Its barriers differed from our DFT code's by a mean 0.004 eV (0.6% of their mean size), and by at most 0.03."], "outcome": "The top is a saddle that was converged on DFT's forces, with a negative curvature along its mode. DFT relaxations from its two sides gave the structures before and after it. Those could stop at 0.05 eV/Å, so either may be a shelf and no true minimum.", "top_above_the_reactants_eV": {"rev-vdW-DF2": 0.74, "r²SCAN+rVV10": 0.86, "optB88-vdW": 0.65, "RPBE": 0.78, "range": "0.21 eV, 28% of their mean size (0.21 eV without RPBE)"}, "reaction_energy_eV": {"rev-vdW-DF2": 1.07, "r²SCAN+rVV10": 1.06, "optB88-vdW": 1.01, "RPBE": 0.72, "range": "0.35 eV, 36% of their mean size (0.06 eV without RPBE)", "signs": "agree"}, "rates": {"about": "By transition-state theory, at kT/h over the highest in free energy of the top and the two sides, with no tunnelling, diffusion or count of equivalent paths. Where two fragments meet, a constant is per site, and is to be multiplied by both coverages. The adsorbate's atoms vibrate harmonically on a rigid slab, with imaginary modes and those under 50 cm⁻¹ raised to that, which understates the entropy of what is loosely bound.", "°C": [200, 300, 400], "backward": {"rev-vdW-DF2_zero_point_change_to_the_top_eV": 0.0, "rev-vdW-DF2_prefactor_over_the_top_at_300_°C_per_s": "3.3e+12", "log10_rate_constant_per_s": {"rev-vdW-DF2": [13.0, 13.1, 13.1], "r²SCAN+rVV10": [13.0, 13.1, 13.1], "optB88-vdW": [13.0, 13.1, 13.1], "RPBE": [11.9, 12.0, 12.1], "range": [1.1, 1.1, 1.0], "range_without_RPBE": [0.0, 0.0, 0.0]}}}, "in_rev-vdW-DF2": {"apart": {"RuCl2(CO)3*": "Ru to 2 Ru and 1 Si; C to 1 Ru (×2); Cl to 1 Ru (×2)", "SiI3*": "I to 1 Ru (×2); Si to 1 Ru", "RuCl(CO)3*": "Ru to 2 Ru and 1 Si; C to 1 Ru (×2); Cl to 1 Ru", "SiClI3*": "I to 1 Ru (×2)"}, "along_the_path": {"before": {"eV_against_the_top_on_the_structures_mesh": -0.11, "parting_Ru1–Cl9_Å": 2.68, "forming_Cl9–Si11_Å": 3.42, "bonded": "Ru to 1 Ru and 1 Si; C to 1 Ru; Cl to 1 Ru (×2); I to 1 Ru (×2); Si to 1 Ru"}, "top": {"eV_against_the_top_on_the_structures_mesh": 0.0, "parting_Ru1–Cl9_Å": 3.0, "forming_Cl9–Si11_Å": 2.62, "bonded": "Ru to 1 Ru and 1 Si; C to 1 Ru; Cl to 1 Ru (×2); I to 1 Ru (×2); Si to 1 Ru"}, "after": {"eV_against_the_top_on_the_structures_mesh": -0.66, "parting_Ru1–Cl9_Å": 3.58, "forming_Cl9–Si11_Å": 2.13, "bonded": "Ru to 1 Ru and 1 Si; C to 1 Ru; Cl to 1 Ru; I to 2 Ru; Si to 1 Ru; I to 1 Ru"}}, "at_the_top": {"bonds_to_the_slab_Å": {"Ru1–Si(s)": [2.85], "Ru1–Ru(s)": [2.87], "C4–Ru(s)": [2.13], "Cl8–Ru(s)": [2.51], "Cl9–Ru(s)": [2.49], "I10–Ru(s)": [2.73], "Si11–Ru(s)": [2.4], "I13–Ru(s)": [2.81]}, "own_bonds_Å": {"Ru1–C2": 1.89, "C2–O3": 1.15, "Ru1–C4": 1.97, "C4–O5": 1.19, "Ru1–C6": 1.87, "C6–O7": 1.16, "Ru1–Cl8": 2.52, "Cl9–Si11": 2.62, "I10–Si11": 2.99, "Si11–I12": 2.52, "Si11–I13": 2.77}, "bader_charge_e": -0.89, "bader_charges_e": {"Ru1": 0.71, "C2": 0.98, "O3": -1.09, "C4": 0.76, "O5": -1.12, "C6": 0.94, "O7": -1.11, "Cl8": -0.5, "Cl9": -0.54, "I10": -0.27, "Si11": 0.92, "I12": -0.33, "I13": -0.23}, "work_function_eV": {"clean": 5.13, "with_it": 5.35}, "d_band_centre_of_the_bonded_atoms_when_clean_eV": -1.32, "largest_move_of_a_slab_atom_Å": 0.18, "wavenumbers_cm-1": "104i 27 31 33 38 42 55 59 67 70 73 78 91 92 98 101 106 112 123 130 143 208 215 223 226 231 369 375 424 437 457 470 496 552 568 594 1753 1967 2024", "structure_Å": "Ru1 0.00 0.00 2.53; C2 -0.08 -0.35 4.39; O3 -0.03 -0.64 5.50; C4 1.48 -1.22 2.08; O5 2.26 -1.86 2.70; C6 1.20 1.37 2.94; O7 1.95 2.17 3.29; Cl8 -1.58 -1.95 2.34; Cl9 -1.63 2.51 2.38; I10 -6.29 -0.52 2.61; Si11 -3.98 1.34 2.29; I12 -3.53 0.85 4.71; I13 -5.48 3.64 2.63; Si(s) -1.26 0.05 -0.02; Ru(s) 1.10 -0.83 0.01; Ru(s) -1.26 -2.57 -0.07; Ru(s) -1.32 2.63 -0.08; Ru(s) -6.10 -0.85 -0.09; Ru(s) -3.67 0.85 -0.04; Ru(s) -6.06 4.24 -0.05"}}, "notes": ["SiClI3* is taken as it lands from the gas, with no full bond from its Si to the slab. A form with one may be much lower, and may be the one in which it lands on another face.", "Whatever has over nine atoms other than H is in a wider cell than the rest. Each energy is taken against its own cell's clean slab.", "Past the top further bonds part, to give RuCl(CO)3* + SiClI2* + I*, so the path doesn't end at the equation's products, and any backward rate follows only from detailed balance. ", "In rev-vdW-DF2, r²SCAN+rVV10, optB88-vdW the top lies below the reactants or the products, so the barrier is only the rise to the higher of those."], "run_times": ["a search for a fragment's poses with the learned potential PET-MAD (121 atoms): 1,735 s on 16 vCPUs (AMD EPYC).", "a search for a step's saddles with the learned potential PET-MAD (125 atoms): 2,107 s on 16 vCPUs (AMD EPYC).", "rev-vdW-DF2 search for a saddle and its ends in our DFT code, with the learned potential PET-MAD choosing the steps, 2 runs (125 atoms): 983 to 6,540 s each on 16 vCPUs (AMD EPYC, Intel Xeon).", "rev-vdW-DF2 relaxation of a slab in our DFT code (112 atoms): 51 s on 16 vCPUs (AMD EPYC).", "rev-vdW-DF2 single point on a slab in our DFT code, with a search for lower electronic states, 3 runs (112 to 125 atoms): 32 to 483 s each on 16 vCPUs (AMD EPYC).", "r²SCAN+rVV10 single point on a slab in our DFT code, with a search for lower electronic states, 2 runs (112 to 125 atoms): 232 to 872 s each on 16 vCPUs (AMD EPYC, Intel Xeon).", "optB88-vdW single point on a slab in our DFT code, with a search for lower electronic states, 2 runs (112 to 125 atoms): 64 to 147 s each on 16 vCPUs (AMD EPYC, Intel Xeon).", "RPBE single point on a slab in our DFT code, with a search for lower electronic states, 2 runs (112 to 125 atoms): 51 to 257 s each on 16 vCPUs (AMD EPYC, Intel Xeon).", "searches for saddles and their ends with a learned potential, and not DFT (125 atoms): 21 s on one shared H100.", "rev-vdW-DF2 force constants of an adsorbate by finite differences in our DFT code, 3 runs (125 atoms): 1,127 to 2,872 s each on 16 vCPUs (AMD EPYC, Intel Xeon)."]}